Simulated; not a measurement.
{"material": "amorphous SiO₂/largely crystalline HfO₂ with an oxide layer of 75% Gd and 25% Lu", "family": "dipole layers between amorphous silica and largely crystalline hafnia", "design": {"dopant": "Gd", "codopant": "Lu", "share": 25}, "added_cations_1e14_per_cm2": {"Gd": 5.44, "Lu": 1.81}, "method": "Learned potentials made this structure. NEP89 quenched the two films, and PET-MAD relaxed them, and then, with every mass set to 25 u, melted the middle of the stack at 5000 K, held it at 3200 K for 4.5 ps, cooled it to 1400 K in 9 ps and then to 100 K, and relaxed it. r²SCAN in VASP at 420 eV (PAW, Γ point, dipole correction) then relaxed it for up to 12 steps, towards 0.12 eV/Å. Atoms tagged 0 stayed where the potentials put them, and those tagged 2 moved as one body. A threshold shift is the vacuum step of a blank, which is the same stack with a layer of HfO₂, less this stack's. The learned potential is poor for open 4f shells, so it melted Y in place of Gd, and only the DFT relaxation tells the two apart. There Gd is trivalent, with its 4f electrons held in the core, so their levels are left out of the gap. Our DFT code has no PAW file of Eu, Gd or Yb with 4f in the core, so VASP calculated these cells. The undoped ones are our DFT code's.", "check_against_measurements": "This method missed its check: for six elements, differences between mean shifts were 0.32 V off, where 0.25 was allowed and predicting no change gives 0.44. That supports a large change's direction, and not its size. The other quantities are unchecked. Measured with Gd alone, in other stacks: about −0.35 V from a cap of unknown dose, though +0.11 V without the gate's silicon overlayer (Caraveo-Frescas et al., Applied Physics Letters, 2012). No measured shift was compared for Lu.", "limits": "There is no silicon channel, gate metal or fixed charge, and the layer was put at the interface by hand. The potentials have no explicit long-range electrostatics. PET-MAD's energies favour large dipoles more than r²SCAN's do, so it probably exaggerates differences between layers. The slab's free faces can set its gap. The melt's height is fixed by an assumed volume for each oxide, which the added thickness mostly repeats.", "note": "This is one small glass. Its step scatters from glass to glass by 0.6 to 1.2 V, depending on the layer, so only the mean of many is a prediction. A state's shares are of its weight inside VASP's PAW spheres, and another division would give other shares.", "zero_of_the_shifts": "The blank only adds HfO₂ to HfO₂, which should shift nothing, yet its vacuum step lies 0.26 ± 0.05 V from that of the stack with no layer, for an unknown cause. So the zero of these shifts is unsure by about that much, and those from the blank were mostly more negative than the measured ones.", "threshold_shift_of_all_cells_V": {"mean": -0.464, "standard_error": 0.085, "cells": 128, "mean_from_the_stack_with_no_layer": -0.2}, "r2SCAN": {"vacuum_step_hafnia_less_silica_eV": -0.91, "slab_gap_eV": 4.352, "highest_filled_state_shares": {"Si": 0.0, "O": 0.95, "Hf": 0.05, "Gd": 0.0, "Lu": 0.0}, "lowest_empty_state_shares": {"Si": 0.03, "O": 0.27, "Hf": 0.29, "Gd": 0.37, "Lu": 0.04}, "threshold_shift_V": -1.492, "largest_force_left_eV_per_angstrom": 0.374, "dopants": {"Gd": {"effective_coordination_number": 5.44, "oxygen_bond_angstrom": 2.291, "share_of_its_oxygens_on_Si": 0.37, "share_of_its_oxygens_on_Hf": 0.63}, "Lu": {"effective_coordination_number": 5.04, "oxygen_bond_angstrom": 2.208, "share_of_its_oxygens_on_Si": 0.55, "share_of_its_oxygens_on_Hf": 0.36}}, "Si_O_Si_bridges": 43, "oxygens_on_one_Si": 10, "O_O_bonds": 0}, "structure_from_the_learned_potentials": {"cell_angstrom": [10.5, 10.5, 29.0], "elements": "Si O O O O O Si Si Si O O Si O O O O Si O Si O O Si Si O O O Si O O Si O O Si Si O Si O Si O O Si Si Si O O O O O Si O O O O O O O O O Si O O O Si O Si O Si O O O Si O Hf Hf Hf O O O O O O O O O O O O Hf Hf Hf O O Hf Hf Hf O Hf Hf O Hf Hf O O O O O Hf O O O Hf Hf O Hf O O O Hf O Hf O O O O O O O O Hf O O O O O O Hf Hf Hf O Hf O O O O Gd Gd Lu O O O O O O Gd Gd O Lu O O O Gd O O Gd", "tags": "11100010111010010101100000010100011110001100100101010010101101101001010122221122211221111112112221212121112211112111221221111222221221212221112211111111111111111111", "positions_angstrom": [[9.928, 6.417, 11.058], [9.072, 5.646, 9.898], [2.076, 9.428, 10.626], [1.648, 9.165, 5.665], [3.771, 7.743, 5.287], [7.476, 1.032, 5.928], [0.268, 3.792, 12.571], [8.667, 5.42, 8.341], [6.616, 4.577, 13.722], [9.966, 2.404, 12.22], [6.142, 1.538, 10.64], [5.131, 8.196, 6.074], [8.839, 10.294, 12.27], [7.151, 5.95, 8.221], [3.136, 3.356, 7.23], [7.093, 8.412, 13.38], [9.757, 3.975, 6.319], [8.128, 5.229, 14.15], [4.71, 3.02, 7.202], [2.544, 1.501, 11.093], [2.183, 3.9, 9.622], [0.182, 9.459, 6.281], [2.316, 7.725, 5.983], [6.136, 0.165, 7.95], [9.752, 8.157, 5.944], [8.655, 4.036, 7.507], [6.038, 0.501, 6.39], [2.884, 7.562, 12.454], [9.465, 2.635, 5.514], [2.281, 7.833, 10.999], [4.958, 1.707, 6.264], [1.26, 6.576, 5.564], [10.224, 6.617, 6.129], [3.257, 0.048, 10.802], [5.199, 1.712, 13.194], [5.588, 2.521, 11.871], [5.532, 5.768, 13.709], [5.891, 5.716, 7.232], [1.317, 1.88, 8.532], [0.708, 3.971, 7.036], [5.45, 1.169, 9.18], [2.742, 3.115, 10.981], [0.189, 0.71, 8.691], [9.818, 6.382, 7.7], [9.093, 7.614, 11.801], [0.458, 9.828, 7.857], [9.933, 0.17, 5.565], [4.078, 0.34, 9.417], [9.016, 1.282, 6.281], [2.203, 0.79, 16.058], [6.062, 6.858, 6.058], [10.375, 0.574, 10.3], [9.345, 1.273, 7.902], [4.539, 5.926, 8.124], [3.498, 7.398, 9.968], [2.402, 7.455, 7.593], [9.686, 0.845, 16.075], [9.585, 5.311, 5.391], [10.176, 0.748, 11.933], [1.823, 3.705, 12.193], [4.741, 8.423, 7.645], [4.301, 9.975, 11.866], [9.434, 4.785, 15.076], [5.104, 2.772, 8.747], [8.607, 8.776, 12.867], [5.697, 9.625, 5.568], [1.774, 3.389, 8.101], [0.879, 7.039, 10.662], [5.662, 4.224, 6.633], [6.714, 3.653, 12.379], [3.788, 7.325, 8.4], [9.431, 8.642, 14.312], [4.36, 4.375, 23.273], [7.86, 9.627, 23.291], [6.109, 1.71, 22.176], [7.86, 0.595, 21.899], [2.535, 7.23, 20.046], [7.854, 10.05, 18.02], [6.111, 8.333, 23.66], [4.361, 3.122, 21.688], [7.863, 8.377, 21.706], [10.117, 5.154, 12.052], [3.007, 6.677, 16.188], [6.107, 5.522, 23.706], [6.106, 0.276, 23.712], [0.879, 2.001, 18.024], [5.919, 4.567, 19.76], [2.567, 5.984, 18.27], [4.268, 8.702, 19.695], [6.103, 5.993, 18.364], [6.273, 7.225, 19.989], [4.36, 0.594, 21.891], [9.631, 6.008, 18.166], [0.907, 3.362, 19.556], [4.359, 9.629, 23.288], [0.859, 0.596, 21.892], [0.859, 4.376, 23.279], [6.083, 0.722, 18.236], [4.362, 8.374, 21.705], [4.274, 8.182, 16.395], [7.858, 4.375, 23.277], [9.686, 1.956, 19.945], [2.61, 0.279, 23.709], [6.008, 9.737, 19.68], [6.008, 1.95, 19.948], [9.821, 4.596, 19.588], [2.611, 6.965, 22.185], [9.606, 3.083, 23.652], [4.176, 9.777, 17.738], [1.105, 4.583, 17.619], [4.342, 3.31, 19.507], [0.807, 8.58, 19.571], [9.613, 8.335, 23.662], [7.884, 8.637, 19.529], [2.644, 4.516, 19.709], [4.224, 9.27, 14.756], [7.86, 5.85, 21.893], [9.609, 1.713, 22.18], [4.401, 4.779, 17.731], [9.611, 6.966, 22.187], [2.611, 5.524, 23.706], [2.558, 9.786, 19.754], [9.61, 9.761, 19.82], [4.317, 7.265, 18.325], [2.584, 1.954, 19.981], [2.611, 3.083, 23.644], [0.855, 3.123, 21.694], [9.611, 0.278, 23.713], [2.61, 1.712, 22.175], [7.859, 3.123, 21.691], [3.057, 3.23, 15.283], [9.609, 5.523, 23.706], [0.861, 5.848, 21.892], [9.562, 7.227, 19.957], [0.86, 8.374, 21.705], [9.586, 0.664, 18.288], [0.86, 9.63, 23.287], [6.11, 6.966, 22.185], [6.108, 3.081, 23.645], [2.525, 0.667, 18.214], [7.77, 1.993, 17.877], [0.77, 9.91, 17.906], [4.361, 5.848, 21.888], [2.61, 8.336, 23.659], [7.754, 1.982, 15.696], [7.866, 3.445, 19.527], [4.798, 8.336, 12.944], [8.086, 7.472, 17.819], [0.702, 0.311, 13.115], [4.248, 1.886, 18.004], [5.865, 6.989, 16.268], [0.214, 4.14, 14.209], [7.787, 5.006, 17.929], [0.555, 10.034, 15.106], [7.885, 7.439, 15.448], [0.872, 7.18, 18.086], [1.114, 2.903, 16.071], [9.652, 6.131, 15.948], [6.014, 0.802, 16.171], [9.288, 3.534, 16.048], [4.296, 4.916, 15.465], [4.301, 3.399, 11.315], [6.258, 3.658, 15.042], [4.209, 1.223, 15.005]]}, "structure_after_r2SCAN": {"cell_angstrom": [10.5, 10.5, 29.0], "elements": "Si O O O O O Si Si Si O O Si O O O O Si O Si O O Si Si O O O Si O O Si O O Si Si O Si O Si O O Si Si Si O O O O O Si O O O O O O O O O Si O O O Si O Si O Si O O O Si O Hf Hf Hf O O O O O O O O O O O O Hf Hf Hf O O Hf Hf Hf O Hf Hf O Hf Hf O O O O O Hf O O O Hf Hf O Hf O O O Hf O Hf O O O O O O O O Hf O O O O O O Hf Hf Hf O Hf O O O O Gd Gd Lu O O O O O O Gd Gd O Lu O O O Gd O O Gd", "tags": "11100010111010010101100000010100011110001100100101010010101101101001010122221122211221111112112221212121112211112111221221111222221221212221112211111111111111111111", "positions_angstrom": [[9.906, 6.442, 10.922], [9.057, 5.531, 9.883], [2.018, 9.436, 10.462], [1.648, 9.165, 5.665], [3.771, 7.743, 5.287], [7.476, 1.032, 5.928], [0.274, 3.847, 12.445], [8.667, 5.42, 8.341], [6.446, 4.674, 13.337], [10.0, 2.444, 12.073], [6.275, 1.458, 10.529], [5.131, 8.196, 6.074], [8.738, 10.345, 12.17], [7.151, 5.95, 8.221], [3.136, 3.356, 7.23], [6.862, 8.442, 12.876], [9.757, 3.975, 6.319], [7.964, 5.235, 13.777], [4.71, 3.02, 7.202], [2.355, 1.501, 11.036], [2.23, 3.904, 9.602], [0.182, 9.459, 6.281], [2.316, 7.725, 5.983], [6.136, 0.165, 7.95], [9.752, 8.157, 5.944], [8.655, 4.036, 7.507], [6.038, 0.501, 6.39], [2.623, 7.554, 12.335], [9.465, 2.635, 5.514], [2.147, 7.844, 10.853], [4.958, 1.707, 6.264], [1.26, 6.576, 5.564], [10.224, 6.617, 6.129], [3.126, 0.08, 10.802], [5.712, 1.568, 13.129], [5.743, 2.412, 11.764], [5.39, 5.892, 13.188], [5.891, 5.716, 7.232], [1.317, 1.88, 8.532], [0.708, 3.971, 7.036], [5.455, 1.153, 9.152], [2.721, 3.081, 10.958], [0.189, 0.71, 8.691], [9.818, 6.382, 7.7], [9.032, 7.696, 11.47], [0.458, 9.828, 7.857], [9.933, 0.17, 5.565], [4.095, 0.346, 9.51], [9.016, 1.282, 6.281], [1.988, 0.402, 15.638], [6.062, 6.858, 6.058], [10.333, 0.538, 10.259], [9.345, 1.273, 7.902], [4.539, 5.926, 8.124], [3.529, 7.452, 9.981], [2.402, 7.455, 7.593], [9.307, 0.547, 15.613], [9.585, 5.311, 5.391], [10.122, 0.759, 11.869], [1.852, 3.797, 12.128], [4.741, 8.423, 7.645], [3.994, 10.106, 12.072], [9.178, 4.606, 14.756], [5.104, 2.772, 8.747], [8.418, 8.767, 12.562], [5.697, 9.625, 5.568], [1.774, 3.389, 8.101], [0.815, 7.044, 10.378], [5.662, 4.224, 6.633], [6.698, 3.734, 12.026], [3.788, 7.325, 8.4], [9.129, 8.412, 14.004], [3.945, 4.009, 22.751], [7.445, 9.261, 22.769], [5.694, 1.344, 21.654], [7.445, 0.229, 21.377], [2.13, 6.869, 19.556], [7.428, 9.703, 17.483], [5.696, 7.967, 23.138], [3.946, 2.756, 21.166], [7.448, 8.01, 21.184], [10.192, 5.263, 11.981], [2.602, 6.304, 15.7], [5.692, 5.156, 23.184], [5.691, -0.09, 23.19], [0.5, 1.581, 17.511], [5.476, 4.191, 19.272], [2.16, 5.566, 17.778], [3.864, 8.327, 19.192], [5.645, 5.601, 17.889], [5.854, 6.878, 19.478], [3.945, 0.228, 21.369], [9.175, 5.734, 17.79], [0.534, 2.956, 19.028], [3.944, 9.263, 22.766], [0.444, 0.23, 21.37], [0.444, 4.01, 22.756], [5.698, 0.399, 17.709], [3.947, 8.008, 21.182], [3.906, 7.747, 15.974], [7.443, 4.008, 22.754], [9.288, 1.592, 19.414], [2.195, -0.087, 23.187], [5.596, 9.389, 19.159], [5.621, 1.581, 19.45], [9.492, 4.223, 19.032], [2.196, 6.598, 21.663], [9.191, 2.717, 23.13], [3.78, 9.358, 17.265], [0.9, 4.085, 17.058], [3.928, 2.928, 19.034], [0.418, 8.222, 19.07], [9.198, 7.969, 23.14], [7.451, 8.341, 19.053], [2.247, 4.143, 19.243], [4.192, 8.812, 14.379], [7.445, 5.484, 21.371], [9.194, 1.347, 21.658], [3.988, 4.382, 17.202], [9.196, 6.6, 21.664], [2.196, 5.157, 23.184], [2.141, 9.407, 19.246], [9.212, 9.409, 19.254], [3.884, 6.846, 17.871], [2.168, 1.58, 19.494], [2.196, 2.717, 23.122], [0.44, 2.756, 21.172], [9.196, -0.088, 23.191], [2.195, 1.346, 21.652], [7.444, 2.757, 21.169], [2.779, 2.717, 14.683], [9.194, 5.157, 23.184], [0.446, 5.481, 21.37], [9.146, 6.894, 19.512], [0.445, 8.007, 21.182], [9.153, 0.339, 17.742], [0.445, 9.264, 22.765], [5.695, 6.599, 21.662], [5.694, 2.715, 23.123], [2.175, 0.297, 17.726], [7.361, 1.644, 17.317], [0.369, 9.501, 17.334], [3.946, 5.482, 21.366], [2.195, 7.969, 23.136], [7.276, 1.723, 15.014], [7.472, 3.081, 19.001], [4.702, 8.034, 12.56], [7.736, 7.207, 17.386], [0.645, 0.259, 13.01], [3.847, 1.499, 17.587], [5.509, 6.599, 15.904], [0.13, 4.129, 14.059], [7.379, 4.73, 17.483], [0.272, 9.648, 14.936], [7.535, 7.251, 15.13], [0.48, 6.761, 17.657], [0.842, 2.496, 15.567], [9.33, 5.913, 15.678], [5.542, 0.558, 15.677], [8.893, 3.232, 15.476], [3.852, 4.519, 14.922], [4.285, 3.124, 11.38], [5.976, 3.763, 14.607], [3.873, 0.652, 14.24]]}, "run_times": ["melt and quench of 2 cells with the learned potential PET-MAD, 64 runs (164 atoms): 1,991 to 5,593 s each on 4 vCPUs (AMD EPYC, Intel Xeon).", "r²SCAN relaxation in VASP, 128 runs (164 atoms): 2,190 to 6,919 s each on 16 vCPUs (AMD EPYC, Intel Xeon).", "a step, with no result as it stopped with an error, 8 runs: 3,705 to 4,633 s each on 16 vCPUs (AMD EPYC, Intel Xeon)."]}